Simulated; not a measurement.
{"formula": "Ti3Ga2Al", "space_group": "Cmmm", "property": "optical response and colour of a metal", "method": {"name": "r²SCAN", "program": "dft", "known_error": "In our tests on 21 metals, its reflectance near 633 nm missed the measured one by 4 percentage points in the median, but by 19 to 28 in copper, TiN and AuAl₂, and in an earlier test by 38 in VN."}, "notes": ["The spectrum is that of independent particles, without local fields or spin–orbit coupling. The free electrons' damping isn't calculated, but taken as 0.1 eV. The transitions between bands are smeared by 0.1 eV, and their lifetimes, which would smooth peaks and dips, are left out.", "A reflectance is a flat surface's at normal incidence, and the colour is that of its mirror reflection in daylight. They and ε are means over polarisations. The film is free-standing and has that mean ε, and the sunlight is AM1.5G. The sphere is far smaller than the wavelength, and a value for a range is a mean over photon energy.", "The lowest plasmon is taken as the first energy at which ε₁ rises through zero with an ε₂ under 2, or under 5 if that zero is sharp. The strongest peak of energy loss can lie far higher. Over 8 eV ε₁ often grazes zero, so the plasmon can be many eV wide, and another zero could have counted. Its energy hasn't been tested against measurement."], "values": {"unscreened_plasma_energy_of_free_electrons_eV": 4.87, "least_unscreened_plasma_energy_over_polarisations_eV": 4.32, "polarisation_of_plasmon_and_onset": "along b", "lowest_plasmon_eV": 16.36, "interband_onset_eV": null, "reflectance_percent": {"450 nm": 48, "550 nm": 47, "633 nm": 49, "650 nm": 50}, "permittivity_at_633_nm": {"ε1": 2.1, "ε2": 17}, "interband_ε2": {"0.5 eV": 29, "0.75 eV": 23, "1 eV": 21, "1.25 eV": 20, "1.5 eV": 19, "2 eV": 16, "3 eV": 13, "5 eV": 13}, "colour_CIELAB": {"L*": 75, "a*": 1, "b*": 0, "C*": 1}, "sunlight_absorbed_by_an_opaque_piece_percent": 46, "daylight_through_a_10_nm_film_percent": 27, "width_of_hyperbolic_range_eV": 0.0, "absorption_of_a_small_sphere_in_water_um2_per_um3": {"400 to 700 nm": 15, "700 to 1350 nm": 6.7}, "mean_interband_ε2_from_800_to_2500_nm": 22}, "structure": {"cell": {"a": 3.952, "b": 11.873, "c": 3.996}, "sites": [["Ti", "2a", 0, 0, 0], ["Ti", "4i", 0, 0.3324, 0], ["Ga", "4j", 0, 0.1644, 0.5], ["Al", "2c", 0.5, 0, 0.5]], "relaxed_in": "r²SCAN", "starting_structure": "a guess, made by putting other elements into another crystal's structure, and relaxing or resizing it with learned potentials"}, "ground_state": {"method": "r²SCAN", "program": "dft", "energy_above_hull_meV_per_atom": 6, "magnetic_order": "none"}, "notes_on_the_results": {"notes": ["The free electrons' plasma energy is 4.87 eV (5.1 along a, 5.2 along b and 4.3 along c). The plasmon is given for light polarised along b, where the crystal conducts best. That polarisation's ε₁ first rises through zero at 1.30 eV, but with an ε₂ of 20 that is too damped to count as a plasmon. The lowest zero that is sharp, or has little loss, is the plasmon at 16.36 eV.", "Up to 8 eV, the mean ε₂ of the transitions between bands has a local peak of 16 at 6.0 eV. For light polarised along b, the ε₂ of the transitions between bands is already over 1 at 0.3 eV, the lowest energy that is looked at, so no onset is given. A clear window, in which it stays under 1 just above the plasmon, is looked for only where the plasmon lies under 5 eV.", "Between 0.5 and 5 eV, a small sphere of it in water absorbs with its most prominent peak at 4.24 eV, where its cross-section for each volume is 38 μm² per μm³ and ε is 1.2 + 7.9i for the polarisation that absorbs most. The sphere's plasmon needs ε₁ near −3.5 and a small ε₂.", "From 5.22 eV to 6.05 eV, ε₁ is negative for one polarisation and positive for another, and that is the widest of several such stretches. But to count as hyperbolic it has to be larger in size than ε₂ in both, and no such range is 0.05 eV wide. Within that stretch it comes nearest at 5.52 eV, where ε is −0.99 + 13i along a, −2.4 + 13i along b and 2.5 + 10i along c."]}, "run_times": {"this_property": ["r²SCAN single point with independent-particle optics (6 atoms, 648 k-points, 324-point k-mesh for the optics, 78 bands, k·p interpolation between the k-points): 55 s on 4 vCPUs (AMD EPYC)."]}}